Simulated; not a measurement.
{"formula": "RbMnP2O7", "space_group": "P2_1/c", "property": "orbital make-up of the electronic states", "method": {"name": "r²SCAN+U (U = 1.7 eV on Mn), with Löwdin's projections of the states", "program": "our DFT code", "known_error": "In our tests on eleven compounds of Cr to Ni, VASP's U, which acts on other orbitals than our DFT code's, gave the d states 1 to 9 points more of the valence edge, in one made the lowest empty state another band's, and moved the d states' centre up by up to 0.4 eV and the anion's p down by up to 0.6 in the five where those were compared, while another choice of orbitals often changes a share by 10 to 60% of itself."}, "notes": ["Our DFT code projects the states on free atoms' orbitals, made orthogonal by Löwdin's method, and our own script averages over energy, so counts and shares are approximate.", "A shell's centre is the mean energy of the middle 80% of its filled states, over all its element's atoms, and its marks are the means around their 10% and 90% points. Its count includes its share of the bonds, so a formally empty shell has one too.", "What a shell has below the lowest energy that is counted, as in the 2s bands of N, O and F, is left out, so its count can be short.", "Energies are from the valence-band top, and states are counted down to −12 eV, or −17 for Rb 4p. A shell may have gaps between its marks, so its centre is a mean and needn't be a level. Weight in a distant band can pull a mark far out, and the centre too.", "The U lowers the filled states of the shell that it acts on and raises the empty ones, so these figures depend on its size.", "The shares of the highest filled and the lowest empty state are means over any states that are degenerate with them. Those within 0.3 eV can differ, since a flatter band nearby can outweigh that state.", "The rest of the states lies in shells that aren't named, such as most elements' outer s, or in no orbital, as between the atoms. Most metals' empty p shells aren't projected on, so their neighbours' counts and shares take in part of that weight.", "These states are calculated without spin–orbit coupling, which would split Rb 4p.", "The remaining notes are on the crystal's structure and ground state.", "In our tests on oxides, the gap in r²SCAN with a U missed measured ones by 0.5 eV on average, and was about as often too wide as too narrow.", "r²SCAN+U can choose the wrong magnetic order, or give one to a crystal that really has none."], "caution": "The crystal's structure or ground state is in some doubt; see the notes after the results.", "values": {"filled_shells": {"Rb 4p": {"electrons_per_atom": 6.0, "centre_eV": -8.66, "lower_mark_eV": -8.7, "upper_mark_eV": -8.3}, "Mn 3d": {"electrons_per_atom": 4.8, "centre_eV": -3.32, "lower_mark_eV": -6.1, "upper_mark_eV": -0.6}, "P 3p": {"electrons_per_atom": 1.1, "centre_eV": -5.57, "lower_mark_eV": -8.9, "upper_mark_eV": -2.4}, "O 2p": {"electrons_per_atom": 5.1, "centre_eV": -3.26, "lower_mark_eV": -7.1, "upper_mark_eV": -0.9}}, "shares_within_0.3_eV_of_the_valence_band_top_percent": {"O 2p": 51, "Mn 3d": 42, "P 3p": 1, "the rest": 7}, "shares_within_0.3_eV_of_the_conduction_band_bottom_percent": {"Mn 3d": 60, "O 2p": 29, "P 3p": 2, "the rest": 9}, "shares_of_the_highest_filled_state_percent": {"O 2p": 52, "Mn 3d": 40, "P 3p": 1, "the rest": 7}, "shares_of_the_lowest_empty_state_percent": {"Mn 3d": 62, "O 2p": 26, "P 3p": 2, "the rest": 10}}, "structure": {"cell": {"a": 7.395, "b": 9.727, "c": 8.714, "beta": 105.44}, "sites": [["Rb", "4e", 0.1815, 0.1874, 0.0436], ["Mn", "4e", 0.2363, 0.6008, 0.2567], ["P", "4e", 0.131, 0.5952, 0.8312], ["P", "4e", 0.4341, 0.6311, 0.69], ["O", "4e", 0.0121, 0.5029, 0.2732], ["O", "4e", 0.0868, 0.7381, 0.7544], ["O", "4e", 0.1441, 0.5922, 0.0038], ["O", "4e", 0.3259, 0.6038, 0.5218], ["O", "4e", 0.3298, 0.5497, 0.805], ["O", "4e", 0.3653, 0.0758, 0.7625], ["O", "4e", 0.4447, 0.7173, 0.2439]], "relaxed_in": "r²SCAN+U (U = 1.7 eV on Mn)", "starting_structure": "a calculated one from the Materials Project"}, "ground_state": {"method": "r²SCAN+U", "program": "our DFT code", "energy_above_hull_meV_per_atom": 0, "magnetic_order": "antiferromagnetic"}, "notes_on_the_results": {"notes": ["The highest energy at which Rb 4p holds most of the states is −8.57 eV, and the next band begins 0.05 eV above that.", "The remaining notes are on the crystal's structure and ground state.", "The electrons with a U may settle in several states, and this is the lowest that a search found in this cell."]}, "run_times": {"this_property": ["Our DFT code, r²SCAN+U single point with density of states (44 atoms, 36 k-points, 336-point k-mesh for the density of states, spin-polarised): 12 min on 16 vCPUs (AMD EPYC)."]}}